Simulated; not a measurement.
{"formula": "TlMgRuF6", "space_group": "Cm", "property": "relaxed structure and formation energy", "method": {"name": "r²SCAN", "program": "our DFT code", "known_error": "On oxides and halides in our tests, it missed measured formation enthalpies by 0.07 eV per atom and volumes by 1% on average. Its competing phases and elements may have used any of our builds. Put on one zero, their energies agreed within 0.13 meV per atom in nine of ten, but about one magnetic run in fifty ended in another state."}, "notes": ["A learned potential took the relaxation's first steps, and DFT finished it. No distortion of lower symmetry was looked for, except any that an order of spins or orbitals brings, so the crystal may be unstable against one.", "The values with spin–orbit coupling rest on a further run, with no atom moved and the spins started along c. All the others leave it out. In our tests on six compounds, our DFT code and VASP differed by 0.01 eV per atom on average in the coupling's effect on the formation energy.", "The hull is built from a list of measured and predicted phases of these elements, in the same method. Most of those were relaxed by a learned potential and then loosely by DFT, which in a few left the potential's cell as it was.", "In our tests the cohesive energies of 22 transition metals missed by 0.4 eV per atom on average, and a compound carries its elements' errors in proportion.", "Without spin–orbit coupling, which lowers free atoms of Tl, Pb, Bi and Po, the cohesive energy is too high.", "A label such as Tl1 counts that element's sites, in the structure's order.", "The formation energy is relative to hcp Tl, hcp Mg, hcp Ru and F₂ molecules.", "Our list of phases has no other structure of this formula, so none was compared.", "Its gap is called direct or indirect in the zone of the magnetic cell, which is twice as large as the crystal's primitive cell and folds its bands.", "The magnetic orders were compared without spin–orbit coupling, which is strong on Ru, and can change which is lowest.", "r²SCAN can choose the wrong magnetic order, or give one to a crystal that really has none."], "caution": "Some of these results are doubtful; see the notes after them.", "values": {"formation_energy_eV_per_atom": -2.549, "energy_above_hull_meV_per_atom": 41, "cohesive_energy_eV_per_atom": 4.26, "band_gap_eV": 0.77, "gap_is_direct": false, "least_direct_gap_eV": 0.79, "density_g_per_cm3": 5.28, "volume_Å3_per_atom": 15.52, "magnetic_order": "antiferromagnetic", "kind_of_order_is_decided_in_this_method": false, "net_moment_μB_per_formula_unit": 0.0, "formation_energy_with_spin_orbit_eV_per_atom": -2.527, "band_gap_with_spin_orbit_eV": 0.76, "dimensions_of_bonding": 3, "is_polar": true, "nearest_neighbours_Å": {"Mg–F": 1.94, "Ru–F": 1.97, "Tl–F": 2.78}, "neighbours": {"Tl1": "6 F (5 at 2.78 to 2.97 and 1 at 3.33 Å) [7 more F at 3.62 to 3.70 Å]", "Tl2": "6 F (3 at 2.79 to 2.80 and 3 at 3.14 to 3.18 Å) [2 more F at 3.51 Å]", "Mg": "6 F at 1.94 to 2.00 Å [MgF₆ octahedron, angles 85 to 95°]", "Ru1 and Ru2": "6 F at 1.97 to 2.05 Å [RuF₆ octahedron, angles 81 to 100°]", "F1 and F4": "2 Mg at 1.94 Å (140 to 141° apart) and 2 Tl (1 at 2.79 to 2.81 and 1 at 3.18 to 3.33 Å)", "F2 and F3": "2 Ru at 1.98 to 2.05 Å (131° apart)", "F5, F6 and F8": "1 Mg at 1.97 to 2.00 Å, 1 Ru at 1.97 to 2.00 Å and 1 Tl at 2.78 to 2.97 Å", "F7": "1 Ru at 1.97 Å, 1 Mg at 1.98 Å and 1 Tl at 3.14 Å"}, "shortest_distances_of_other_pairs_Å": {"Mg–Ru": 3.65, "Mg–Mg": 3.66, "Ru–Ru": 3.67, "Tl–Mg": 3.87, "Tl–Ru": 3.92, "Tl–Tl": 3.94}, "lowest_mixture_of_other_formulas": [{"formula": "Tl2RuF6", "space_group": "P-3m1", "share_of_atoms": 0.5, "formation_energy_eV_per_atom": -2.069, "structure_is_from": "OQMD"}, {"formula": "MgF2", "space_group": "P4_2/mnm", "share_of_atoms": 0.25, "formation_energy_eV_per_atom": -3.835, "structure_is_from": "the Materials Project"}, {"formula": "MgRuF6", "space_group": "R-3", "share_of_atoms": 0.222, "formation_energy_eV_per_atom": -2.684, "structure_is_by_analogy": true}, {"formula": "Ru", "share_of_atoms": 0.028}], "energy_above_that_mixture_meV_per_atom": 41}, "structure": {"cell": {"a": 12.689, "b": 7.314, "c": 7.341, "beta": 124.93}, "sites": [["Tl", "2a", 0, 0, 0], ["Tl", "2a", 0.1469, 0, 0.6513], ["Mg", "4b", 0.3222, 0.25, 0.4031], ["Ru", "2a", 0.5723, 0, 0.4066], ["Ru", "2a", 0.5719, 0, 0.9062], ["F", "2a", 0.2604, 0, 0.3618], ["F", "2a", 0.4926, 0, 0.0727], ["F", "2a", 0.6516, 0, 0.74], ["F", "2a", 0.884, 0, 0.4626], ["F", "4b", 0.1862, 0.2909, 0.087], ["F", "4b", 0.1989, 0.3047, 0.4838], ["F", "4b", 0.4496, 0.1981, 0.3347], ["F", "4b", 0.4547, 0.2066, 0.7239]], "relaxed_in": "r²SCAN", "before_relaxation": {"source": "a calculated one from the Alexandria database", "space_group": "Imma", "cell": {"a": 7.373, "b": 7.436, "c": 10.575}, "sites": [["Tl", "4e", 0, 0.25, 0.5729], ["Mg", "4c", 0.25, 0.25, 0.25], ["Ru", "4a", 0, 0, 0], ["F", "4e", 0, 0.25, 0.3124], ["F", "4e", 0, 0.25, 0.9235], ["F", "16j", 0.204, 0.0551, 0.1204]]}}, "notes_on_the_results": {"notes": ["The crystal's relaxation began in space group Imma with 18 atoms in the primitive cell, and didn't keep that symmetry.", "Through its 6 F, each Tl shares edges with 4 Mg and 2 Ru, and corners with 2 Tl (Tl–F–Tl 80 to 84°). Through its 6 F, Mg shares edges with 4 Tl, and corners with 2 Mg (Mg–F–Mg 140 to 141°) and 4 Ru. Through its 6 F, each Ru shares edges with 2 Tl, and corners with 4 Mg and 2 Ru (Ru–F–Ru 131°).", "The magnetic order is undecided, since a start with parallel spins from this structure ends lower.", "Relaxed from the crystal's structure, a start with parallel spins ends as low or lower, so the magnetic order is in doubt.", "Without a U, the gap in r²SCAN of a compound with moments on an open d shell can be several times too narrow."]}, "run_times": {"relaxation_and_ground_state": ["The learned potential PET-MAD, first guess at the structure, which DFT may not use (18 atoms): 9 s on 4 vCPUs (AMD EPYC).", "Our DFT code, r²SCAN single point, 4 runs (18 atoms): from 14 s (72 k-points, light settings) to 33 s (4×4×4 k-mesh, spin-polarised, light settings) on 4 vCPUs (Intel Xeon), summing to 97 s.", "Our DFT code, r²SCAN single point, 10 runs (spin-polarised): from 11 s (18 atoms, 72 k-points, light settings) to 1.8 min (36 atoms, 120 k-points) on 16 vCPUs (Intel Xeon), summing to 5.8 min.", "Our DFT code, r²SCAN relaxation, 8 runs (spin-polarised): from 29 s (18 atoms, 72 k-points, 7 steps) to 3.7 min (36 atoms, 32 k-points, 10 steps) on 16 vCPUs (Intel Xeon), summing to 14 min.", "Our DFT code, r²SCAN relaxation, 2 runs (36 atoms, 32 k-points, spin-polarised): 42 min (17 steps) and 50 min (12 steps) on 16 vCPUs (Intel Xeon).", "Our DFT code, r²SCAN relaxation, 2 runs (36 atoms, spin-polarised, 2 steps): 6.2 min (75 k-points) and 13 min (72 k-points) on 32 vCPUs (Intel Xeon).", "Our DFT code, r²SCAN single point, 2 runs (36 atoms, 72 k-points, spin-polarised): 2.4 to 13 min each on 16 vCPUs (Intel Xeon).", "Our DFT code, r²SCAN single point with band energies, 3 runs (36 atoms, spin-polarised): from 47 s (24 k-points, bands at 10 k-points) to 74 s (72 k-points, bands at 90 k-points) on 16 vCPUs, summing to 3.0 min.", "Our DFT code, r²SCAN+SOC single point with band energies (36 atoms, 24 k-points, bands at 10 k-points): 52 s on 16 vCPUs (AMD EPYC).", "Together these used 45 vCPU-hours."]}}